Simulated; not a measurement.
{"formula": "RuNb3S6", "space_group": "P6_322", "property": "surface energy and work function", "of": {"face": "(1 0 -1 0)", "termination": "half a plane of Nb2S4, with RuNb2S4 at 1.67 Å beneath it as cut"}, "method": {"name": "r²SCAN on a slab", "program": "dft", "known_error": "In our r²SCAN tests, work functions were 0.2 eV too low on average and up to 0.7 (37 faces of 16 crystals), and five elements' mean surface energies within 21% of measurement; compounds' are untested."}, "notes": ["The surface stress is rough: in our test on one face of a metal, it went from 0.8 to 1.9 N/m with the mesh and the thickness.", "The cut leaves half of one plane on each side, and a face that ends in a whole plane can have very different values.", "The slab is bare and stoichiometric. A learned potential (PET-OMat) chose its cut and starting positions, from which r²SCAN relaxed it. A reconstruction may have been missed, and no other thickness was tried."], "caution": "Some of these results are doubtful; see the notes after them.", "values": {"surface_energy_J_per_m2": 1.54, "work_function_eV": 4.51, "tensile_surface_stress_averaged_over_directions_N_per_m": 0.4, "outer_atoms_move_out_from_slab_middle_A": {"S": {"least": -0.02, "greatest": 0.11}, "Nb": -0.28}}, "structure": {"cell": {"a": 5.789, "c": 11.918}, "sites": [["Ru", "2c", "1/3", "2/3", 0.25], ["Nb", "2a", 0, 0, 0], ["Nb", "4f", "1/3", "2/3", 0.5029], ["S", "12i", 0.002, 0.3342, 0.3688]], "relaxed_in": "r²SCAN", "starting_structure": "a calculated one from the Open Quantum Materials Database", "slab": {"atoms": 60, "thickness_A": 15.0, "surface_cell": {"a": 5.79, "b": 11.92, "gamma": 90.0}}}, "ground_state": {"method": "r²SCAN", "program": "dft", "energy_above_hull_meV_per_atom": 0, "magnetic_order": "antiferromagnetic"}, "notes_on_the_results": {"notes": ["The slab loses the crystal's weak moments, of up to 0.24 μB, so its energy is counted from the crystal without them. A run can lose moments even where they would lower its energy, so a slab with moments may be lower.", "The cut breaks 11.6 Nb–Nb (3.34 Å), 11.6 Nb–S (2.47 to 2.50 Å) and 2.9 Ru–S (2.39 Å) bonds per nm², for the two new faces together.", "Another cut of this face gives 1.58 J/m², as the mean of its two sides.", "The remaining notes are on the crystal's structure and ground state.", "Only some starts reach its moments, and DFT often gives such a metal moments that the real one lacks, so this one's may not be real."]}, "run_times": {"this_property": ["The learned potential PET-OMat, first guess at the structure, which DFT may not use (20 atoms): 13 s on 4 vCPUs (AMD EPYC).", "The learned potential PET-OMat, screening and relaxations of candidate slabs, 4 runs: from 44 s (at most 96 atoms, 1 face) to 3.0 min (at most 96 atoms, 8 faces) on 16 vCPUs (AMD EPYC), summing to 7.0 min.", "r²SCAN relaxation in a fixed cell, 8 runs (spin-polarised, cell with vacuum): from 45 s (20 atoms, 49 k-points, 5 steps) to 15 min (60 atoms, 28 k-points, 8 steps) on 16 vCPUs (Intel Xeon), summing to 68 min.", "r²SCAN single point, 15 runs: from 33 s (20 atoms, 100 k-points, spin-polarised, cell with vacuum) to 16 min (60 atoms, 50 k-points, spin-polarised, cell with vacuum) on 16 vCPUs (Intel Xeon), summing to 91 min.", "Together these used 44 vCPU-hours.", "These runs were for 6 cuts of its faces together."]}}